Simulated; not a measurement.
{"material": "amorphous SiO₂/largely crystalline HfO₂ with an oxide layer of 50% Bi and 50% La", "family": "dipole layers between amorphous silica and largely crystalline hafnia", "design": {"dopant": "La", "codopant": "Bi", "share": 50}, "added_cations_1e14_per_cm2": {"Bi": 3.63, "La": 3.63}, "method": "Learned potentials made this structure. NEP89 quenched the two films, and PET-MAD relaxed them, and then, with every mass set to 25 u, melted the middle of the stack at 5000 K, held it at 3200 K for 4.5 ps, cooled it to 1400 K in 9 ps and then to 100 K, and relaxed it. r²SCAN at 500 eV (PAW, Γ point, dipole correction) then relaxed it for up to 12 steps, towards 0.12 eV/Å. Atoms tagged 0 stayed where the potentials put them, and those tagged 2 moved as one body. The undoped stacks' and crystalline oxides' values were calculated beforehand in the DFT code, with the same PAW files. A threshold shift is the vacuum step of a blank, which is the same stack with a layer of HfO₂, less this stack's.", "check_against_measurements": "This method missed its check: for six elements, differences between mean shifts were 0.32 V off, where 0.25 was allowed and predicting no change gives 0.44. That supports a large change's direction, and not its size. The other quantities are unchecked. No measured shift was compared for Bi.", "limits": "There is no silicon channel, gate metal or fixed charge, and the layer was put at the interface by hand. The potentials have no explicit long-range electrostatics. PET-MAD's energies favour large dipoles more than r²SCAN's do, so it probably exaggerates differences between layers. The slab's free faces can set its gap. The melt's height is fixed by an assumed volume for each oxide, which the added thickness mostly repeats.", "note": "This is one small glass. Its step scatters from glass to glass by 0.6 to 1.2 V, depending on the layer, so only the mean of many is a prediction. A state's shares are as the DFT code divides it among the atoms, and another division would give other shares.", "zero_of_the_shifts": "The blank only adds HfO₂ to HfO₂, which should shift nothing, yet its vacuum step lies 0.26 ± 0.05 V from that of the stack with no layer, for an unknown cause. So the zero of these shifts is unsure by about that much, and those from the blank were mostly more negative than the measured ones.", "threshold_shift_of_all_cells_V": {"mean": -0.727, "standard_error": 0.077, "cells": 128, "mean_from_the_stack_with_no_layer": -0.463}, "r2SCAN": {"vacuum_step_hafnia_less_silica_eV": -0.028, "slab_gap_eV": 3.339, "highest_filled_state_shares": {"Si": 0.0, "O": 0.96, "Hf": 0.04, "Bi": 0.0, "La": 0.0}, "lowest_empty_state_shares": {"Si": 0.01, "O": 0.44, "Hf": 0.05, "Bi": 0.48, "La": 0.03}, "threshold_shift_V": -1.364, "largest_force_left_eV_per_angstrom": 0.118, "dopants": {"Bi": {"effective_coordination_number": 3.36, "oxygen_bond_angstrom": 2.161, "share_of_its_oxygens_on_Si": 0.0, "share_of_its_oxygens_on_Hf": 0.7}, "La": {"effective_coordination_number": 5.53, "oxygen_bond_angstrom": 2.416, "share_of_its_oxygens_on_Si": 0.11, "share_of_its_oxygens_on_Hf": 0.72}}, "Si_O_Si_bridges": 47, "oxygens_on_one_Si": 2, "O_O_bonds": 0}, "structure_from_the_learned_potentials": {"cell_angstrom": [10.5, 10.5, 30.0], "elements": "Si O O O O O O O O O Si Si O Si O O O O O Si O O Si Si Si O O Si O O O O O Si Si Si Si O O O Si O Si O O Si O Si O O O O O O O Si Si O O Si O Si Si O O Si O O O O O Si Hf Hf O Hf Hf O O O Hf O Hf O O O O O O O O O O O Hf Hf O O O O O O O O O O O Hf O O O Hf O Hf Hf O Hf O O Hf O Hf Hf O O Hf O O Hf O O Hf Hf O Hf O O O Hf O Hf O O Hf Bi La Bi O O O O O O O La O O O La O Bi Bi La O", "tags": "01001000000011111010000110011010001111010101011010101011001001100001111011121212221222222221112211222112122112121211121212221112211121211112122111111111111111111111", "positions_angstrom": [[1.001, 0.464, 6.44], [0.889, 9.354, 10.164], [0.733, 9.462, 5.814], [10.414, 1.648, 6.099], [2.923, 9.078, 12.046], [9.079, 9.995, 8.777], [3.467, 5.588, 7.652], [7.79, 6.24, 5.452], [2.524, 7.428, 5.827], [0.857, 7.606, 7.765], [3.625, 1.691, 6.904], [9.263, 5.832, 6.035], [0.353, 3.555, 16.417], [4.378, 9.814, 12.129], [6.321, 2.184, 12.38], [8.04, 4.09, 12.364], [7.255, 6.626, 11.821], [1.061, 4.887, 8.002], [0.789, 0.1, 12.448], [0.24, 6.236, 8.395], [2.949, 3.075, 7.39], [9.174, 3.035, 8.132], [0.988, 7.881, 6.163], [7.284, 5.088, 11.33], [2.329, 3.813, 11.41], [4.939, 6.402, 5.504], [7.831, 2.153, 6.074], [0.162, 1.475, 11.825], [0.195, 6.316, 10.027], [4.55, 7.909, 7.584], [5.004, 2.25, 10.066], [6.599, 3.22, 8.132], [0.977, 0.293, 8.046], [2.572, 4.368, 8.265], [7.888, 2.525, 11.969], [0.058, 10.442, 9.295], [0.531, 6.276, 11.635], [7.518, 9.017, 10.634], [10.41, 6.859, 5.442], [5.515, 8.591, 12.246], [3.802, 6.824, 6.619], [7.903, 2.34, 10.352], [9.294, 2.764, 6.508], [7.925, 4.849, 9.844], [5.089, 1.95, 6.236], [6.484, 7.888, 11.16], [2.647, 3.92, 9.824], [7.906, 3.385, 9.109], [5.748, 4.518, 11.27], [3.947, 0.714, 8.137], [4.489, 0.206, 13.418], [9.305, 6.053, 7.659], [10.417, 1.244, 10.251], [6.349, 5.993, 7.614], [1.928, 5.331, 11.862], [5.172, 3.006, 11.484], [7.565, 9.588, 9.108], [6.233, 4.165, 5.677], [0.787, 7.799, 12.178], [6.339, 5.727, 6.007], [6.504, 0.295, 8.882], [5.013, 0.775, 9.378], [1.351, 9.229, 11.712], [2.498, 0.951, 5.992], [7.126, 8.416, 8.089], [6.422, 2.822, 6.545], [9.533, 4.225, 5.782], [10.036, 5.661, 12.688], [5.64, 7.275, 9.915], [3.695, 3.257, 12.135], [4.574, 10.325, 10.6], [5.906, 7.376, 8.319], [1.793, 2.728, 20.469], [8.841, 2.771, 20.442], [5.63, 5.812, 15.081], [8.803, 6.973, 24.129], [5.332, 7.98, 20.438], [1.8, 8.227, 22.545], [3.568, 9.336, 20.83], [1.803, 0.252, 22.739], [3.552, 9.639, 23.028], [5.302, 8.227, 22.547], [7.057, 5.318, 19.283], [0.055, 5.823, 24.552], [3.552, 3.016, 24.5], [8.802, 5.5, 22.743], [0.052, 8.263, 24.501], [5.301, 2.976, 22.543], [7.048, 3.015, 24.499], [7.052, 8.265, 24.504], [3.554, 0.576, 24.553], [2.052, 6.613, 18.716], [3.554, 1.556, 20.672], [3.322, 2.346, 16.03], [3.552, 4.388, 23.028], [0.052, 9.638, 23.031], [9.196, 1.745, 12.559], [3.5, 4.101, 20.857], [0.053, 3.014, 24.498], [7.051, 0.576, 24.558], [1.803, 2.978, 22.543], [7.021, 9.372, 20.836], [8.433, 6.74, 18.707], [3.553, 5.825, 24.556], [5.37, 6.666, 18.716], [8.801, 8.227, 22.547], [5.304, 0.252, 22.739], [0.047, 0.045, 19.208], [5.298, 4.028, 18.926], [5.301, 5.502, 22.74], [2.047, 3.777, 18.674], [7.052, 9.638, 23.033], [1.668, 9.204, 18.909], [1.804, 6.972, 24.127], [5.282, 2.635, 20.424], [0.201, 0.749, 16.993], [7.01, 0.114, 19.071], [8.801, 0.251, 22.744], [5.363, 9.286, 18.843], [5.303, 1.723, 24.127], [7.002, 6.802, 20.756], [8.802, 1.723, 24.128], [5.302, 6.973, 24.129], [7.051, 5.826, 24.553], [0.098, 4.027, 20.839], [3.593, 0.052, 19.159], [5.219, 1.292, 18.77], [0.053, 0.575, 24.554], [1.803, 1.724, 24.126], [3.624, 6.803, 20.625], [0.058, 9.356, 20.907], [1.766, 7.871, 20.436], [7.051, 4.389, 23.028], [0.028, 1.522, 20.597], [0.053, 4.388, 23.028], [3.268, 10.219, 17.134], [7.064, 1.564, 20.524], [8.613, 4.014, 18.898], [8.762, 7.953, 20.378], [1.805, 5.502, 22.736], [1.722, 2.31, 17.119], [3.548, 8.266, 24.498], [8.801, 2.977, 22.544], [3.603, 5.334, 19.149], [5.179, 4.071, 16.398], [2.307, 7.883, 16.755], [4.273, 6.905, 13.893], [8.832, 1.431, 18.733], [8.812, 9.422, 18.941], [1.146, 2.784, 11.932], [0.327, 6.636, 16.43], [1.845, 1.27, 18.904], [3.731, 5.348, 17.063], [4.58, 8.298, 15.504], [10.45, 5.426, 18.418], [2.444, 6.548, 14.758], [6.922, 5.173, 17.148], [7.142, 0.372, 16.899], [4.826, 0.359, 15.748], [0.011, 6.876, 20.389], [6.37, 7.186, 16.763], [8.836, 1.718, 16.664], [0.594, 5.251, 14.718], [7.034, 4.064, 20.93]]}, "structure_after_r2SCAN": {"cell_angstrom": [10.5, 10.5, 30.0], "elements": "Si O O O O O O O O O Si Si O Si O O O O O Si O O Si Si Si O O Si O O O O O Si Si Si Si O O O Si O Si O O Si O Si O O O O O O O Si Si O O Si O Si Si O O Si O O O O O Si Hf Hf O Hf Hf O O O Hf O Hf O O O O O O O O O O O Hf Hf O O O O O O O O O O O Hf O O O Hf O Hf Hf O Hf O O Hf O Hf Hf O O Hf O O Hf O O Hf Hf O Hf O O O Hf O Hf O O Hf Bi La Bi O O O O O O O La O O O La O Bi Bi La O", "tags": "01001000000011111010000110011010001111010101011010101011001001100001111011121212221222222221112211222112122112121211121212221112211121211112122111111111111111111111", "positions_angstrom": [[1.001, 0.464, 6.44], [0.831, 9.3, 10.142], [0.733, 9.462, 5.814], [10.414, 1.648, 6.099], [2.854, 8.968, 11.932], [9.079, 9.995, 8.777], [3.467, 5.588, 7.652], [7.79, 6.24, 5.452], [2.524, 7.428, 5.827], [0.857, 7.606, 7.765], [3.625, 1.691, 6.904], [9.263, 5.832, 6.035], [-0.613, 2.713, 16.078], [4.319, 9.683, 12.088], [6.26, 2.078, 12.336], [7.947, 3.974, 12.456], [7.226, 6.577, 11.844], [1.061, 4.887, 8.002], [0.745, 0.029, 12.432], [0.24, 6.236, 8.395], [2.949, 3.075, 7.39], [9.174, 3.035, 8.132], [0.988, 7.881, 6.163], [7.306, 5.038, 11.381], [2.276, 3.764, 11.369], [4.939, 6.402, 5.504], [7.831, 2.153, 6.074], [0.134, 1.41, 11.817], [0.166, 6.393, 9.983], [4.55, 7.909, 7.584], [4.946, 2.201, 10.065], [6.599, 3.22, 8.132], [0.977, 0.293, 8.046], [2.572, 4.368, 8.265], [7.823, 2.431, 11.955], [0.055, 10.42, 9.286], [0.439, 6.244, 11.583], [7.462, 8.989, 10.631], [10.41, 6.859, 5.442], [5.415, 8.445, 12.25], [3.802, 6.824, 6.619], [7.888, 2.315, 10.337], [9.294, 2.764, 6.508], [7.968, 4.814, 9.896], [5.089, 1.95, 6.236], [6.446, 7.832, 11.176], [2.637, 3.844, 9.794], [7.906, 3.385, 9.109], [5.77, 4.447, 11.242], [3.947, 0.714, 8.137], [4.342, 0.096, 13.36], [9.305, 6.053, 7.659], [10.42, 1.22, 10.238], [6.349, 5.993, 7.614], [1.814, 5.278, 11.717], [5.138, 2.967, 11.473], [7.565, 9.588, 9.108], [6.233, 4.165, 5.677], [0.693, 7.742, 12.194], [6.339, 5.727, 6.007], [6.504, 0.295, 8.882], [4.999, 0.726, 9.389], [1.281, 9.15, 11.688], [2.498, 0.951, 5.992], [7.126, 8.416, 8.089], [6.422, 2.822, 6.545], [9.533, 4.225, 5.782], [9.805, 5.552, 12.396], [5.639, 7.223, 9.9], [3.654, 3.266, 12.114], [4.578, 10.223, 10.569], [5.906, 7.376, 8.319], [0.739, 1.754, 20.173], [7.812, 1.794, 20.153], [4.71, 5.151, 14.729], [7.757, 5.926, 23.828], [4.291, 6.976, 20.14], [0.753, 7.18, 22.244], [2.518, 8.31, 20.531], [0.756, -0.794, 22.439], [2.506, 8.592, 22.728], [4.256, 7.18, 22.246], [6.007, 4.288, 18.962], [-0.991, 4.776, 24.252], [2.506, 1.97, 24.199], [7.756, 4.454, 22.442], [-0.994, 7.216, 24.201], [4.254, 1.93, 22.243], [6.002, 1.968, 24.198], [6.005, 7.219, 24.204], [2.507, -0.471, 24.252], [1.024, 5.66, 18.433], [2.509, 0.557, 20.384], [2.292, 1.493, 15.768], [2.506, 3.341, 22.728], [-0.994, 8.591, 22.73], [9.164, 1.685, 12.536], [2.45, 3.094, 20.548], [-0.993, 1.968, 24.197], [6.005, -0.471, 24.257], [0.756, 1.931, 22.243], [5.985, 8.35, 20.539], [7.329, 5.8, 18.306], [2.507, 4.779, 24.255], [4.366, 5.724, 18.381], [7.755, 7.181, 22.246], [4.258, -0.795, 22.438], [-0.989, -0.918, 18.929], [4.264, 3.081, 18.644], [4.255, 4.455, 22.439], [1.001, 2.844, 18.374], [6.006, 8.591, 22.732], [0.648, 8.251, 18.635], [0.758, 5.926, 23.826], [4.23, 1.654, 20.116], [-0.873, -0.1, 16.697], [5.978, -0.86, 18.818], [7.755, -0.796, 22.443], [4.321, 8.32, 18.553], [4.257, 0.676, 23.826], [5.975, 5.772, 20.426], [7.756, 0.677, 23.828], [4.255, 5.926, 23.828], [6.004, 4.78, 24.252], [-0.954, 3.024, 20.526], [2.52, -0.909, 18.901], [4.162, 0.328, 18.447], [-0.993, -0.471, 24.253], [0.757, 0.678, 23.826], [2.612, 5.776, 20.313], [-0.992, 8.337, 20.597], [0.722, 6.874, 20.134], [6.004, 3.342, 22.728], [-1.011, 0.512, 20.348], [-0.993, 3.342, 22.727], [2.182, 9.356, 16.872], [6.001, 0.569, 20.244], [7.586, 3.029, 18.554], [7.713, 6.961, 20.067], [0.759, 4.456, 22.436], [0.688, 1.402, 16.822], [2.502, 7.22, 24.198], [7.755, 1.93, 22.244], [2.559, 4.336, 18.826], [4.129, 3.369, 15.832], [1.478, 6.995, 16.514], [3.541, 6.492, 13.623], [7.808, 0.457, 18.503], [7.769, 8.447, 18.645], [1.105, 2.734, 11.937], [-0.532, 5.765, 16.083], [0.779, 0.331, 18.62], [2.676, 4.492, 16.719], [3.788, 7.676, 15.337], [9.439, 4.492, 18.048], [1.718, 5.882, 14.397], [5.863, 4.222, 16.8], [6.156, -0.515, 16.687], [3.931, -0.38, 15.713], [-1.06, 5.882, 20.028], [5.575, 6.346, 16.627], [7.784, 0.899, 16.457], [-0.135, 4.47, 14.408], [6.013, 3.052, 20.616]]}, "run_times": ["melt and quench of 2 cells with the learned potential PET-MAD, 64 runs (164 atoms): 2,328 to 7,603 s each on 4 vCPUs (AMD EPYC, Intel Xeon).", "r²SCAN relaxation, 128 runs (164 atoms): 131 to 1,027 s each on 16 vCPUs (AMD EPYC, Intel Xeon).", "HSE06 single point, 4 runs (164 atoms): 417 to 1,067 s each on 16 vCPUs (AMD EPYC, Intel Xeon)."]}